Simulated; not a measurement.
{"formula": "KNa2AuO2", "space_group": "Pnnm", "property": "Mössbauer parameters", "of": {"nucleus": "197Au"}, "method": {"name": "r²SCAN", "program": "dft", "known_error": "Those of linear gold(I) were 11 to 38% too small, and those of square-planar gold(III) up to 1.9 mm/s off, most of all where the measured one is near zero."}, "notes": ["Spin–orbit coupling is left out, which can move the gradients at and beside Au. In our tests it moved some heavy elements' by next to nothing, and Bi's in Bi₂Se₃ by over half.", "The line was fitted to shifts from −1.47 to +2.45 mm/s, so one outside that range may be further off.", "The remaining notes are on the crystal's structure and ground state.", "In our tests on compounds of Rh, Ir, Pd, Pt or Au with oxygen or a halogen, the gap in r²SCAN was typically 30 to 50% narrower than HSE06's, which may itself be too wide.", "With spin–orbit coupling a gap in r²SCAN is usually too narrow, so it needn't be nearer the real one than the gap without."], "structure": {"cell": {"a": 5.476, "b": 10.006, "c": 3.914}, "sites": [["K", "2a", 0, 0, 0], ["Na", "4g", 0.4104, 0.2304, 0], ["Au", "2c", 0, 0.5, 0], ["O", "4g", 0.249, 0.6477, 0]], "relaxed_in": "r²SCAN", "starting_structure": "a measured one from the Crystallography Open Database"}, "values": {"sites": {"Au": {"isomer_shift_mm_per_s": null, "quadrupole_splitting_mm_per_s": -5.83, "Vzz_1e21_V_per_m2": -54.9, "asymmetry": 0.06, "Vzz_axis": "towards a neighbouring O"}}}, "ground_state": {"method": "r²SCAN", "program": "dft", "energy_above_hull_meV_per_atom": 0, "magnetic_order": "none"}, "notes_on_the_results": {"notes": ["The parameters are for atoms at rest. Velocities are for the γ ray of 77.3 keV. The splitting has the sign of eQVzz, for the ground level's tabulated quadrupole moment Q of +547 mb (Stone, IAEA, INDC(NDS)-0833, 2021).", "At Au the isomer shift comes out as +4.55 mm/s.", "By Löwdin's projections in the DFT code, Au's d orbitals hold 9.52 electrons, and dxy + dx²−y² − (dxz + dyz)/2 − dz² is +0.44, with z along the axis of Vzz. These counts move charge from anions to cations, so they compare only between sites with like neighbours, and to about 0.03 electron. A positive imbalance makes Vzz more positive, but uneven p orbitals, which aren't counted, often outweigh it.", "The isomer shift is against a source in Pt, from the density at the nucleus by a straight line that is fitted to the measured shifts of 12 sites. It misses those by nearly a fifth of their range, so the shift isn't given as a value."]}, "run_times": {"this_property": ["r²SCAN single point with electric field gradients (12 atoms, 180 k-points): 11 s on 4 vCPUs (Intel Xeon).", "r²SCAN single point (12 atoms, 180 k-points): 16 s on 4 vCPUs (AMD EPYC).", "Together these used 1.8 vCPU-minutes."]}}